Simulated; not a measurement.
{"formula": "KNpO2(NO3)3", "space_group": "C2/c", "property": "dielectric response", "method": {"name": "r²SCAN finite displacements for the vibrations and the Born charges, by forces and Berry phases, and HSE06 perturbation theory for the electronic permittivity, at 0 K, in its magnetic order", "program": "dft", "known_error": "In our tests of this method on magnetic insulators in which HSE06 gave a value, most of them with a U, the electronic permittivity was typically 5% from the measured one (12 crystals, whose mean errors reached 10%), and the static one typically 7% (15, many measured at room temperature, whose mean errors reached 21%)."}, "notes": ["Perturbation theory here doesn't take r²SCAN with spin, so the electronic permittivity is HSE06's, on the same structure.", "The indices and the reflectance, at normal incidence, hold well below the gap and above the vibrations, and the polarisability is by Clausius and Mossotti's relation. A single permittivity is a mean over directions, and the single index and the reflectance follow from the mean electronic permittivity. The principal indices are listed lowest first, and the birefringence is their spread.", "Tensors have x along a and y in the plane of a and b, and a Born tensor is that of the atom at its site's listed position, with a row for each direction of the field. An element's sites are numbered in the structure's order.", "The listed frequencies are harmonic, at Γ and transverse, with each degenerate set given once. Stability away from Γ wasn't calculated.", "The values leave out spin–orbit coupling.", "The remaining notes are on the crystal's structure and ground state.", "A partly filled 5f shell has several states in r²SCAN, and a calculation can end in one that is up to 0.1 eV per atom above the lowest, with another gap and another ranking of the magnetic orders. An order of the 5f electrons can distort a crystal far more here than it really does: in our tests it strained a cubic one by 3.5%.", "The ground state's moments on neptunium are the spins alone, without the orbital moments that spin–orbit coupling brings. The real moments on neptunium, and their order, may be quite different, or they may vanish.", "r²SCAN puts the filled 5f levels of neptunium too high and the empty ones too low, so the real gap may be much wider than r²SCAN's, as it was by 1.5 to 2 eV in our tests of three dioxides.", "With spin–orbit coupling a gap in r²SCAN is usually too narrow, so it needn't be nearer the real one than the gap without.", "r²SCAN can choose the wrong magnetic order, or give one to a crystal that really has none."], "caution": "Some of these results are doubtful; see the notes after them.", "values": {"static_permittivity": null, "electronic_permittivity": 2.42, "ionic_permittivity": null, "refractive_index": 1.55, "principal_refractive_indices": [1.444, 1.605, 1.609], "birefringence": 0.165, "reflectance_below_the_gap": 0.047, "electronic_polarisability_Å3_per_formula_unit": 17.5, "static_permittivity_tensor": null, "electronic_permittivity_tensor": [[2.19, 0, 0.2], [0, 2.59, 0], [0.2, 0, 2.47]], "born_charges_e": [{"site": "K", "mean": 1.36, "tensor": [[1.41, 0.17, -0.11], [-0.05, 1.34, -0.16], [-0.11, 0.21, 1.33]]}, {"site": "Np", "mean": 3.65, "tensor": [[4.31, 0, -0.39], [0, 3.38, 0], [-0.32, 0, 3.26]]}, {"site": "N1", "mean": 2.0, "tensor": [[0.6, 0, 0.77], [0, 3.31, 0], [0.82, 0, 2.09]]}, {"site": "N2", "mean": 1.92, "tensor": [[0.83, -0.29, 1.15], [-0.56, 2.4, -0.31], [1.11, -0.2, 2.53]]}, {"site": "O1", "mean": -1.01, "tensor": [[-0.36, 0, -0.06], [0, -2.15, 0], [-0.07, 0, -0.53]]}, {"site": "O2", "mean": -0.97, "tensor": [[-0.4, 0.16, -0.36], [0.12, -1.47, 0.13], [-0.41, 0.38, -1.02]]}, {"site": "O3", "mean": -1.0, "tensor": [[-1.87, -0.04, 0.6], [0.05, -0.45, 0.01], [0.57, -0.05, -0.67]]}, {"site": "O4", "mean": -1.0, "tensor": [[-0.48, 0.08, -0.57], [0.11, -1.03, -0.09], [-0.49, 0.08, -1.5]]}, {"site": "O5", "mean": -0.95, "tensor": [[-0.39, 0.16, -0.36], [0.35, -1.43, 0.2], [-0.3, 0.04, -1.03]]}, {"site": "O6", "mean": -1.0, "tensor": [[-0.67, 0.31, -0.56], [0.41, -0.96, 0.62], [-0.63, 0.58, -1.37]]}], "infrared_active_frequencies_cm-1": [26, 49, 60, 72, 73, 81, 83, 93, 96, 107, 112, 113, 120, 121, 123, 131, 149, 189, 190, 203, 211, 223, 224, 231, 239, 249, 294, 295, 714, 716, 719, 738, 740, 752, 802, 804, 806, 889, 976, 1052, 1053, 1057, 1251, 1275, 1294, 1537, 1538, 1571], "permittivity_that_each_adds": null, "other_optical_frequencies_cm-1": [29, 37, 50, 55, 64, 68, 74, 85, 96, 112, 113, 151, 162, 169, 185, 194, 211, 215, 221, 223, 232, 247, 252, 295, 299, 714, 716, 719, 738, 740, 748, 803, 804, 805, 881, 981, 1054, 1055, 1056, 1276, 1294, 1301, 1533, 1542, 1543], "highest_polar_longitudinal_frequency_cm-1": 1588}, "structure": {"cell": {"a": 13.431, "b": 9.708, "c": 7.799, "beta": 115.88}, "sites": [["K", "4c", 0.25, 0.25, 0], ["Np", "4e", 0, 0.2303, 0.25], ["N", "4e", 0, 0.527, 0.25], ["N", "8f", 0.1651, 0.0779, 0.5702], ["O", "4e", 0, 0.6517, 0.25], ["O", "8f", 0.0684, 0.4568, 0.3899], ["O", "8f", 0.0962, 0.2312, 0.1553], ["O", "8f", 0.0983, 0.0191, 0.4166], ["O", "8f", 0.1499, 0.2066, 0.5799], ["O", "8f", 0.238, 0.0155, 0.6981]], "relaxed_in": "r²SCAN", "starting_structure": "a calculated one from the Materials Project"}, "ground_state": {"method": "r²SCAN", "program": "dft", "energy_above_hull_meV_per_atom": 0, "magnetic_order": "ferromagnetic", "kind_of_order_is_decided_in_this_method": false}, "notes_on_the_results": {"notes": ["The static permittivity is too unsure to count as a result. A polar vibration, at 26 cm⁻¹, is too near zero to tell whether the crystal would distort, since for such a vibration a real frequency under 30 cm⁻¹ can't be told from an imaginary one. As calculated, the static permittivity would be 6.40 along b, and from 4.50 to 7.23 in the plane of a and c, with a mean of 6.04. The polar vibrations' mean frequency, weighted by what each adds and taken over inverse squares, is only roughly 45 cm⁻¹.", "The lowest optical vibration's kinetic energy is 63% O, 17% K and 14% N, and the highest one's 67% N and 33% O.", "Where the gap without exact exchange is narrow or closed, as it is here, HSE06's electronic permittivity can be far off.", "The structure's symmetry forbids piezoelectricity.", "A comparison in PBEsol, with a U of 4 eV on Np, on the crystal relaxed again, gave no result. The electrons, or their response, did not reach self-consistency. That relaxation, and any run in PBEsol with phonons or Berry phases, count in this record's times, but not in its values.", "The remaining notes are on the crystal's structure and ground state.", "The crystal's relaxation began in space group R-3c with 32 atoms in the primitive cell, and didn't keep that symmetry.", "The magnetic order is undecided, since the lowest states are too close to rank with confidence."]}, "run_times": {"this_property": ["r²SCAN finite-difference Γ-point phonons with their ground state, 2 runs (32 atoms, spin-polarised): 87 min (48 k-points) and 3.5 h (196 k-points) on 16 vCPUs (AMD EPYC).", "r²SCAN single point with Berry-phase polarisation, 49 runs (32 atoms, 5×5×5 k-mesh, spin-polarised): 3.6 to 10 min each on 16 vCPUs, summing to 5.6 h.", "HSE06 single point (32 atoms, 24 k-points, spin-polarised): 9.2 min on 16 vCPUs (AMD EPYC).", "HSE06 DFPT permittivity and Born charges with their ground state (32 atoms, 24 k-points, spin-polarised): 47 min on 32 vCPUs (AMD EPYC).", "PBEsol+U single point, 2 runs (32 atoms, 24 k-points, spin-polarised): 40 to 43 s each on 4 vCPUs (AMD EPYC).", "PBEsol+U single point (32 atoms, 80 k-points, spin-polarised): 37 s on 16 vCPUs (AMD EPYC).", "PBEsol+U search for the lowest filling of the orbitals (32 atoms, 9 k-points, spin-polarised, light settings): 2.0 min on 4 vCPUs (AMD EPYC).", "PBEsol+U relaxation (32 atoms, 24 k-points, spin-polarised, 8 steps): 1.9 min on 16 vCPUs (AMD EPYC).", "PBEsol+U single point with band energies, 2 runs (32 atoms, 80 k-points, spin-polarised): 40 s (bands at 39 k-points) and 66 s (bands at 71 k-points) on 16 vCPUs (AMD EPYC).", "PBEsol+U DFPT Γ-point phonons, permittivity and Born charges with their ground state, with its SCF unconverged, 2 runs (32 atoms, 36 k-points, spin-polarised): 17 to 75 min each on 16 vCPUs (AMD EPYC).", "Together these used 222 vCPU-hours."]}}